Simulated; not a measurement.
{"step": "Ta(NH)F* → Ta(NH)* + F*", "face": "ε-TaN(10-11)", "about": "Part of a network of reactions for the thermal atomic layer deposition of TaN on itself. The slab was cut from the crystal at rev-vdW-DF2's lattice (a = 5.210, c = 2.913 Å), and is 9.2 Å thick, with its lowest 58% of atoms held and N outermost. In rev-vdW-DF2 it had the lowest surface energy of 12 endings with the film's own formula, of 4 low-index faces that aren't polar, each in its smallest cell. In rev-vdW-DF2's tests of this slab with Cl, CO and an adatom, a finer k-mesh than the energies' moved an energy of adsorption by up to 0.02 eV (0.7%), a wider cell (where the site was the same) by 0.006 eV (0.3%), and more held layers by 0.03 eV (1.1%), where the percentages are of those energies' mean size. Vibrations are taken on a rigid slab, so by the reduced mass the stretch of a bond to one of its N, other than H's, can be a quarter or more too low. The film is taken to be this form of the crystal, though it may grow in another, or be amorphous.", "method": "Plane-wave PAW DFT in our DFT code. rev-vdW-DF2 made the structures and vibrations, from starts that learned potentials proposed, and r²SCAN+rVV10, optB88-vdW and RPBE are single points on those structures. optB88-vdW is close kin to rev-vdW-DF2, so their agreement shows little, and RPBE has no dispersion, so it binds large fragments too weakly. A star marks what is adsorbed. Each fragment is alone in its cell on a clean face, where a film that grows is crowded and rough. Energies are electronic, with no zero-point energy unless they say so. The slab is Ta48N48, with its lowest 56 atoms held, in a cell of 1.12 nm² by 25 Å, with a dipole correction. Its k-mesh is 2×2 shifted for structures and 3×3 shifted for energies, which are extrapolated from a Gaussian smearing of 0.2 eV. Each energy had a search for lower electronic states. rev-vdW-DF2's also tested for a magnet, and the other methods have spin only where it found one. Wavenumbers are with the slab held still, so by the reduced mass the stretch of a bond to one of its atoms is too low, by up to about half where that atom is much the lighter. Reactants and products are each at their lowest found, and apart, from runs that aren't among those timed here. Atoms count as bonded within 1.22 times the sum of their covalent radii plus 0.1 Å, and hollows of different stacking aren't told apart.", "search": "The learned potential PET-MAD began 18 scans and 40 guesses with the bonds half made, and refined the lowest, which it also tried at 24 other places. Another learned potential climbed from 32 copies of the lowest tops. DFT tried 3 of the lowest paths, and a lower one may exist. Moves between sites and conformers are taken to be faster than the step. One calculator jumped between all these structures, which is the likely cause of any warning on its trajectory's energy.", "known_errors": ["Against 15 barriers of small molecules on Ru, Rh, Ir and NiAl, derived from measurements (three are those of functionals that match molecular beams, one of them RPBE), the mean absolute error was 0.41 eV (46% of the mean size) in rev-vdW-DF2, 0.50 (55%) in r²SCAN+rVV10, 0.35 (39%) in optB88-vdW and 0.16 (18%) in RPBE. On average rev-vdW-DF2 put the 7 from the gas 0.56 eV (77%) too low, the 5 splittings on the surface 0.29 eV (31%) too low and the 3 recombinations 0.28 eV (22%) too high. In rev-vdW-DF2, 29 differences between them of over 0.2 eV (0.87 on average) were 58% off, and 86% had the right sign. So rev-vdW-DF2 missed our pass mark (0.2 eV and 25%, with differences under 50% off and 85% right in sign). RPBE met it. Trends between faces are barely tested. No measured case had a halogen, a precursor or a large ligand, or was on Mo or a silicide.", "In all 26 whole reactions that were checked against tabulated enthalpies (of metal halides, carbonyls and RuO₄), all four methods put the way from the gaseous precursor to the film too far uphill, by a mean 1.6 to 1.9 eV a molecule (47% to 57% of the mean size). Their spread doesn't show this error, and how it's shared among the steps is unknown.", "A random 162 steps were searched again on PET-MAD alone, about three times as hard and from another seed. In rev-vdW-DF2 its top was over 0.1 eV lower (about 14% of a typical barrier) in 24, and that much higher in 11. Only 10 of the lower ones were converged saddles that lead to the products, and those were at most 0.5 eV lower.", "As a test of the program alone, VASP made r²SCAN+rVV10 single points on the same structures for 1099 steps of smaller fragments without spin. Its barriers differed from our DFT code's by a mean 0.004 eV (0.6% of their mean size), and by at most 0.03."], "outcome": "The top is a saddle that was converged on DFT's forces, with a negative curvature along its mode. DFT relaxations from its two sides gave the structures before and after it. Those could stop at 0.05 eV/Å, so either may be a shelf and no true minimum.", "top_above_the_reactants_eV": {"rev-vdW-DF2": 1.01, "r²SCAN+rVV10": 1.07, "optB88-vdW": 0.97, "RPBE": 1.2, "range": "0.23 eV, 22% of their mean size (0.10 eV without RPBE)"}, "reaction_energy_eV": {"rev-vdW-DF2": 0.34, "r²SCAN+rVV10": 0.39, "optB88-vdW": 0.3, "RPBE": 0.49, "range": "0.19 eV, 50% of their mean size (0.09 eV without RPBE)", "signs": "agree"}, "rates": {"about": "By transition-state theory, at kT/h over the highest in free energy of the top and the two sides, with no tunnelling, diffusion or count of equivalent paths. Where two fragments meet, a constant is per site, and is to be multiplied by both coverages. The adsorbate's atoms vibrate harmonically on a rigid slab, with imaginary modes and those under 50 cm⁻¹ raised to that, which understates the entropy of what is loosely bound.", "°C": [200, 300, 400], "forward": {"rev-vdW-DF2_zero_point_change_to_the_top_eV": -0.03, "rev-vdW-DF2_prefactor_over_the_top_at_300_°C_per_s": "2.1e+12", "log10_rate_constant_per_s": {"rev-vdW-DF2": [1.8, 3.6, 4.9], "r²SCAN+rVV10": [1.2, 3.1, 4.5], "optB88-vdW": [2.2, 4.0, 5.2], "RPBE": [-0.2, 2.0, 3.5], "range": [2.4, 2.0, 1.7], "range_without_RPBE": [1.0, 0.9, 0.7]}}, "backward": {"rev-vdW-DF2_zero_point_change_to_the_top_eV": -0.02, "rev-vdW-DF2_prefactor_over_the_top_at_300_°C_per_s": "3.6e+12", "log10_rate_constant_per_s": {"rev-vdW-DF2": [5.6, 6.8, 7.7], "r²SCAN+rVV10": [5.5, 6.8, 7.6], "optB88-vdW": [5.5, 6.7, 7.6], "RPBE": [5.1, 6.4, 7.4], "range": [0.5, 0.4, 0.3], "range_without_RPBE": [0.1, 0.1, 0.1]}}}, "in_rev-vdW-DF2": {"apart": {"Ta(NH)F*": "Ta to 1 N and 4 Ta; N to 2 Ta", "Ta(NH)*": "Ta to 1 N and 4 Ta; N to 2 Ta", "F*": "F to 1 Ta"}, "along_the_path": {"before": {"eV_against_the_top_on_the_structures_mesh": -0.48, "parting_Ta1–F2_Å": 2.07, "bonded": "Ta to 1 N and 4 Ta; F to 1 Ta; N to 1 Ta"}, "top": {"eV_against_the_top_on_the_structures_mesh": 0.0, "parting_Ta1–F2_Å": 2.74, "bonded": "Ta to 1 N and 4 Ta; F to 1 Ta; N to 2 Ta"}, "after": {"eV_against_the_top_on_the_structures_mesh": -0.38, "parting_Ta1–F2_Å": 3.94, "bonded": "Ta to 1 N and 4 Ta; F to 2 Ta; N to 2 Ta"}}, "at_the_top": {"bonds_to_the_slab_Å": {"Ta1–N(s)": [2.05], "Ta1–Ta(s)": [2.67, 2.81, 3.17, 3.26], "F2–Ta(s)": [1.99], "N3–Ta(s)": [2.14, 2.36]}, "own_bonds_Å": {"Ta1–N3": 2.0, "N3–H4": 1.03}, "bader_charge_e": -0.83, "bader_charges_e": {"Ta1": 0.99, "F2": -0.73, "N3": -1.48, "H4": 0.38}, "work_function_eV": {"clean": 4.28, "with_it": 3.95}, "d_band_centre_of_the_bonded_atoms_when_clean_eV": 0.9, "largest_move_of_a_slab_atom_Å": 0.2, "wavenumbers_cm-1": "137i 96 112 143 167 235 456 473 530 659 735 3327", "structure_Å": "Ta1 0.00 0.00 1.17; F2 -0.78 -2.61 1.49; N3 -1.32 1.48 0.91; H4 -2.02 1.78 1.61; Ta(s) 0.95 0.32 -1.30; Ta(s) -2.50 0.29 -0.75; Ta(s) -0.35 2.79 -0.48; Ta(s) -0.46 -2.26 -0.44; N(s) 1.31 -1.22 0.17"}}, "run_times": ["a search for a fragment's poses with the learned potential PET-MAD (100 atoms): 440 s on 16 vCPUs (Intel Xeon).", "a search for a step's saddles with the learned potential PET-MAD (100 atoms): 810 s on 16 vCPUs (AMD EPYC).", "rev-vdW-DF2 search for a saddle and its ends in our DFT code, with the learned potential PET-MAD choosing the steps, 2 runs (100 atoms): 918 to 1,861 s each on 16 vCPUs (Intel Xeon).", "rev-vdW-DF2 relaxation of a slab in our DFT code (96 atoms): 72 s on 16 vCPUs (AMD EPYC).", "rev-vdW-DF2 single point on a slab in our DFT code, with a search for lower electronic states, 3 runs (96 to 100 atoms): 51 to 1,028 s each on 16 vCPUs (Intel Xeon).", "r²SCAN+rVV10 single point on a slab in our DFT code, with a search for lower electronic states, 2 runs (96 to 100 atoms): 404 to 514 s each on 16 vCPUs (AMD EPYC, Intel Xeon).", "optB88-vdW single point on a slab in our DFT code, with a search for lower electronic states, 2 runs (96 to 100 atoms): 78 to 330 s each on 16 vCPUs (AMD EPYC, Intel Xeon).", "RPBE single point on a slab in our DFT code, with a search for lower electronic states, 2 runs (96 to 100 atoms): 90 to 153 s each on 16 vCPUs (AMD EPYC, Intel Xeon).", "searches for saddles and their ends with a learned potential, and not DFT (100 atoms): 27 s on one shared H100.", "rev-vdW-DF2 force constants of an adsorbate by finite differences in our DFT code (100 atoms): 760 s on 16 vCPUs (AMD EPYC)."]}